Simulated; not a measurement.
{"material": "Sn(100) on BaF₂(110) (fluorite structure)", "family": "metal films on oxides and halides", "design": {"metal": "Sn(100)", "substrate": "BaF2(110)"}, "interface": "Sn(100) on BaF₂(110) (fluorite structure)", "metal_structure": "β-tin", "model": "A clean film on a clean face, at 0 K. It is strained to a common cell with at least six of its atoms to a layer, and never to a smaller one or a multiple of that, even where the two lattices match, so it usually meets the face at many different sites. The work of adhesion is the work to part them, or twice the metal's surface energy if that is less. The contact angle follows from it by the Young–Dupré equation.", "method": "r²SCAN+rVV10 with PAW at 450 eV, in the DFT code. The learned potential PET-MAD searched for the face's reconstruction and the film's placing, and DFT relaxed the lowest that it found, with the ceramic's lower half held and the film's outer layers rigid. There is no dipole correction. Each material's crystal and surface energy, and an insulator's band edges, were calculated once beforehand, and aren't among this design's timed runs.", "check_against_measurements": {"summary": "The work of adhesion was compared with published wetting, mostly read at second hand (Harding 1970, Ogino 1973, Li 1992, Gladkikh 2015, and others). Nearly all is of liquid drops, whose works were divided by 0.78, the median ratio of the liquids' measured tensions to the calculated surface energies. On 46 pairs, changes were 0.73 J/m² off, against 0.84 for predicting none, but changes of substrate alone were no better than predicting none, and Fe, Co and Ni on silica came out about 1 J/m² too low. So the least change is supported only for a change of metal. A single contact angle, fitted to all pairs, does better, at 0.60. Pairs that reacted in the laboratory were left out, though some are allowed here, such as Ti on MgO. The angle was not scored, and the height and the barrier are unchecked. Three pairs that were found later, on Y₂O₃ and BaTiO₃, were missed by 0.4 to 0.6 J/m², and leave those figures nearly as they are. Only 16 of the listed crystals were compared, so the rest are unchecked, as are films of Sb, Bi and compounds.", "properties": {"work of adhesion": {"bar": "missed, with an error in a change of 0.73 J/m² where at most 0.45 was allowed, and 73% of signs right where 80% were needed", "least_change_taken_as_resolved": "0.8 J/m²"}}, "failed": {"a work of adhesion's change between two substrates": "an error in a change of 0.68 J/m², against a bar of 0.45 and 0.60 for predicting no change"}}, "work_of_adhesion_J_per_m2": 0.31, "work_to_part_J_per_m2": 0.31, "work_to_part_before_sides_relax_J_per_m2": 0.46, "work_to_part_by_PET_MAD_J_per_m2": 0.13, "given_back_as_sides_relax_J_per_m2": {"film": 0.07, "ceramic": 0.07}, "contact_angle_degrees": 118, "metal_surface_energy_J_per_m2": 0.59, "ceramic_surface_energy_mean_of_both_faces_J_per_m2": 0.6, "first_layer_above_highest_ceramic_atom_angstrom": 2.84, "first_layer_to_nearest_ceramic_atom": {"Sn–F": {"least_angstrom": 2.31, "mean_angstrom": 3.5, "film_atoms": 12, "film_atoms_near_the_least": 2, "near_means_within_angstrom": 0.35}, "Sn–Ba": {"least_angstrom": 3.73, "mean_angstrom": 3.94, "film_atoms": 12, "film_atoms_near_the_least": 7, "near_means_within_angstrom": 0.35}}, "in_the_top_angstrom_of_a_cell_of_the_bare_face": "2 F and 1 Ba", "area_angstrom2": 107.4, "film_principal_strains": [-0.0099, -0.0235], "angle_as_laid_between_film_shortest_in_plane_bond_and_face_shortest_repeat_degrees": 14.9, "k_mesh": [4, 2, 1], "electron_barrier_with_HSE06_edges_eV": 3.46, "ceramic_HSE06_gap_on_its_mesh_eV": 8.87, "barrier_range_over_the_middle_atoms_eV": 0.38, "barrier_definition": "The bulk's HSE06 conduction edge, lined up on the electrostatic potential at the slab's middle atoms, less the slab's r²SCAN+rVV10 Fermi level. The range is the span of those atoms' line-ups. That span is between single sites of a thin, relaxed slab, and isn't the mean's error. In 173 test designs the innermost atoms alone moved the mean by at most about 0.25 eV.", "bulk_HSE06_and_r2SCAN_edges_seconds_on_16_CPUs": 5, "structure_relaxed_by_PET_MAD": {"cell_angstrom": [[0.0, 6.162, 0.0], [-17.427, 0.0, 0.0], [0.0, 0.0, 29.659]], "elements": ["F", "F", "F", "F", "Ba", "Ba", "Ba", "Ba", "F", "F", "F", "F", "F", "F", "F", "F", "Ba", "Ba", "Ba", "Ba", "F", "F", "F", "F", "F", "F", "F", "F", "Ba", "Ba", "Ba", "Ba", "F", "F", "F", "F", "F", "F", "F", "F", "Ba", "Ba", "Ba", "Ba", "F", "F", "F", "F", "Sn", "Sn", "Sn", "Sn", "Sn", "Sn", "Sn", "Sn", "Sn", "Sn", "Sn", "Sn", "Sn", "Sn", "Sn", "Sn", "Sn", "Sn", "Sn", "Sn", "Sn", "Sn", "Sn", "Sn", "Sn", "Sn", "Sn", "Sn", "Sn", "Sn", "Sn", "Sn", "Sn", "Sn", "Sn", "Sn", "Sn", "Sn", "Sn", "Sn", "Sn", "Sn", "Sn", "Sn", "Sn", "Sn", "Sn", "Sn"], "positions_angstrom": [[-10.891, 1.425, 5.513], [-6.535, 1.425, 5.513], [-2.178, 1.425, 5.513], [-15.248, 1.425, 5.513], [-13.071, 0.0, 5.547], [-8.714, 0.0, 5.547], [-4.357, 0.0, 5.547], [-0.001, 0.0, 5.547], [-10.89, 4.732, 5.5], [-6.533, 4.732, 5.5], [-2.176, 4.732, 5.5], [-15.247, 4.732, 5.5], [-13.07, 4.621, 7.596], [-8.714, 4.621, 7.596], [-4.357, 4.621, 7.596], [0.0, 4.621, 7.596], [-10.892, 3.081, 7.596], [-6.535, 3.081, 7.596], [-2.178, 3.081, 7.596], [-15.249, 3.081, 7.596], [-13.07, 1.54, 7.596], [-8.714, 1.54, 7.596], [-4.357, 1.54, 7.596], [0.0, 1.54, 7.596], [-10.822, 1.549, 9.86], [-6.613, 1.551, 9.87], [-2.107, 1.55, 9.864], [-15.325, 1.551, 9.867], [-13.074, 0.02, 9.838], [-8.715, -0.044, 9.832], [-4.36, 0.019, 9.84], [-0.002, -0.047, 9.833], [-10.904, 4.628, 9.8], [-6.522, 4.625, 9.806], [-2.192, 4.629, 9.803], [-15.236, 4.628, 9.805], [-13.073, 4.548, 11.89], [-8.716, 4.401, 11.828], [-4.36, 4.552, 11.904], [-0.0, 4.389, 11.826], [-10.962, 3.116, 11.891], [-6.475, 3.116, 11.902], [-2.25, 3.118, 11.898], [-15.185, 3.117, 11.904], [-13.068, 1.645, 11.879], [-8.727, 1.386, 12.42], [-4.361, 1.649, 11.87], [-17.444, 1.381, 12.447], [-8.769, 7.045, 14.575], [-2.981, 7.199, 15.34], [-14.569, 7.187, 15.356], [-8.78, 10.084, 15.408], [-2.978, 10.309, 15.515], [-14.584, 10.296, 15.52], [-11.658, 7.072, 15.448], [-5.895, 7.056, 15.445], [-0.054, 7.17, 14.619], [-11.694, 10.159, 15.536], [-5.867, 10.146, 15.546], [-0.066, 10.236, 15.403], [-11.684, 8.833, 18.257], [-5.879, 8.824, 18.26], [-0.068, 8.925, 18.216], [-11.679, 5.77, 18.241], [-5.89, 5.769, 18.236], [-0.073, 5.878, 18.201], [-8.783, 8.177, 18.105], [-2.948, 8.254, 18.165], [-14.612, 8.256, 18.17], [-8.784, 11.298, 18.251], [-2.967, 11.358, 18.312], [-14.604, 11.362, 18.307], [-8.787, 7.392, 21.226], [-2.978, 7.392, 21.226], [-14.596, 7.392, 21.226], [-8.787, 10.472, 21.226], [-2.978, 10.472, 21.226], [-14.596, 10.472, 21.226], [-11.692, 6.622, 21.226], [-5.883, 6.622, 21.226], [-0.074, 6.622, 21.226], [-11.692, 9.702, 21.226], [-5.883, 9.702, 21.226], [-0.074, 9.702, 21.226], [-11.692, 8.932, 24.159], [-5.883, 8.932, 24.159], [-0.074, 8.932, 24.159], [-11.692, 5.851, 24.159], [-5.883, 5.851, 24.159], [-0.074, 5.851, 24.159], [-8.788, 8.162, 24.159], [-2.978, 8.162, 24.159], [-14.597, 8.162, 24.159], [-8.788, 11.243, 24.159], [-2.978, 11.243, 24.159], [-14.597, 11.243, 24.159]]}, "structure_relaxed_by_DFT": {"cell_angstrom": [[0.0, 6.162, 0.0], [-17.427, 0.0, 0.0], [0.0, 0.0, 29.659]], "elements": ["F", "F", "F", "F", "Ba", "Ba", "Ba", "Ba", "F", "F", "F", "F", "F", "F", "F", "F", "Ba", "Ba", "Ba", "Ba", "F", "F", "F", "F", "F", "F", "F", "F", "Ba", "Ba", "Ba", "Ba", "F", "F", "F", "F", "F", "F", "F", "F", "Ba", "Ba", "Ba", "Ba", "F", "F", "F", "F", "Sn", "Sn", "Sn", "Sn", "Sn", "Sn", "Sn", "Sn", "Sn", "Sn", "Sn", "Sn", "Sn", "Sn", "Sn", "Sn", "Sn", "Sn", "Sn", "Sn", "Sn", "Sn", "Sn", "Sn", "Sn", "Sn", "Sn", "Sn", "Sn", "Sn", "Sn", "Sn", "Sn", "Sn", "Sn", "Sn", "Sn", "Sn", "Sn", "Sn", "Sn", "Sn", "Sn", "Sn", "Sn", "Sn", "Sn", "Sn"], "positions_angstrom": [[-10.891, 1.425, 5.513], [-6.535, 1.425, 5.513], [-2.178, 1.425, 5.513], [-15.248, 1.425, 5.513], [-13.071, 0.0, 5.547], [-8.714, 0.0, 5.547], [-4.357, 0.0, 5.547], [-0.001, 0.0, 5.547], [-10.89, 4.732, 5.5], [-6.533, 4.732, 5.5], [-2.176, 4.732, 5.5], [-15.247, 4.732, 5.5], [-13.07, 4.621, 7.596], [-8.714, 4.621, 7.596], [-4.357, 4.621, 7.596], [0.0, 4.621, 7.596], [-10.892, 3.081, 7.596], [-6.535, 3.081, 7.596], [-2.178, 3.081, 7.596], [-15.249, 3.081, 7.596], [-13.07, 1.54, 7.596], [-8.714, 1.54, 7.596], [-4.357, 1.54, 7.596], [0.0, 1.54, 7.596], [-10.826, 1.544, 9.841], [-6.61, 1.545, 9.841], [-2.123, 1.545, 9.832], [-15.313, 1.542, 9.831], [-13.072, 0.005, 9.84], [-8.718, -0.043, 9.841], [-4.364, 0.008, 9.839], [-0.005, -0.035, 9.836], [-10.908, 4.62, 9.791], [-6.529, 4.62, 9.792], [-2.2, 4.63, 9.781], [-15.238, 4.628, 9.781], [-13.074, 4.524, 11.862], [-8.72, 4.393, 11.785], [-4.369, 4.526, 11.862], [-0.005, 4.391, 11.768], [-10.946, 3.088, 11.904], [-6.493, 3.089, 11.906], [-2.232, 3.095, 11.89], [-15.208, 3.09, 11.887], [-13.073, 1.63, 11.852], [-8.727, 1.385, 12.349], [-4.368, 1.631, 11.851], [-17.439, 1.387, 12.285], [-8.756, 7.008, 14.598], [-2.969, 7.457, 15.179], [-14.57, 7.43, 15.22], [-8.767, 10.06, 15.28], [-2.964, 10.59, 15.353], [-14.584, 10.561, 15.373], [-11.689, 7.053, 15.273], [-5.843, 7.053, 15.295], [-0.044, 7.091, 14.548], [-11.695, 10.154, 15.452], [-5.846, 10.153, 15.468], [-0.061, 10.169, 15.275], [-11.683, 8.929, 18.16], [-5.868, 8.937, 18.169], [-0.065, 8.892, 18.06], [-11.692, 5.887, 18.091], [-5.86, 5.894, 18.107], [-0.063, 5.866, 17.918], [-8.78, 8.352, 17.947], [-2.95, 8.229, 18.043], [-14.599, 8.258, 18.067], [-8.781, 11.503, 18.008], [-2.941, 11.333, 18.183], [-14.608, 11.356, 18.185], [-8.777, 7.493, 21.065], [-2.968, 7.493, 21.065], [-14.586, 7.493, 21.065], [-8.777, 10.573, 21.065], [-2.968, 10.573, 21.065], [-14.586, 10.573, 21.065], [-11.682, 6.722, 21.065], [-5.872, 6.722, 21.065], [-0.063, 6.722, 21.065], [-11.682, 9.803, 21.065], [-5.872, 9.803, 21.065], [-0.063, 9.803, 21.065], [-11.682, 9.033, 23.999], [-5.872, 9.033, 23.999], [-0.063, 9.033, 23.999], [-11.682, 5.952, 23.999], [-5.872, 5.952, 23.999], [-0.063, 5.952, 23.999], [-8.777, 8.263, 23.999], [-2.968, 8.263, 23.999], [-14.586, 8.263, 23.999], [-8.777, 11.344, 23.999], [-2.968, 11.344, 23.999], [-14.586, 11.344, 23.999]]}, "notes_on_the_results": {"warnings": ["The ceramic's top, from which the height is taken, is at its highest F, and 0.44 Å above the bare face's. Of the atoms in its outer 1 Å, 2 of 8 F have risen by 0.38 to 0.44 Å and 2 of 8 F have sunk by 0.12 to 0.14 Å. The rest have kept their heights within 0.1 Å."]}, "run_times": ["search of a film's placings with PET-MAD (96 atoms): 101 s on 16 vCPUs (AMD EPYC).", "r²SCAN+rVV10 relaxation of a slab, 5 runs (48 to 96 atoms): 44 to 791 s each on 16 vCPUs (AMD EPYC, Intel Xeon).", "r²SCAN+rVV10 levels of a slab (96 atoms): 92 s on 16 vCPUs (AMD EPYC)."]}